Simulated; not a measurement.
{"formula": "NbS2Cl2", "space_group": "C2/m", "property": "an insulator's quasiparticle gap, as photoemission measures it", "method": {"name": "G₀W₀, starting from the crystal as relaxed in r²SCAN+rVV10", "program": "dft", "settings": {"start": "PBE"}, "as_run": ["G₀W₀ from PBE, by the DFT code, on the structure that r²SCAN+rVV10 relaxed in the DFT code, with the screening's full dependence on frequency and without spin–orbit coupling or phonons."], "by_quantity": ["band gap, least direct gap: G₀W₀ from PBE"], "in_general": "One step of many-body perturbation theory corrects a starting functional's band edges for screened exchange and correlation. Excitons, phonons and spin–orbit coupling, which usually lower absorption edges, are left out. Started from r²SCAN it averaged 0.1 eV above 24 simple solids' measured gaps, and started from HSE06 0.3, scattering by 0.2. From r²SCAN, shallow filled d levels left gaps too narrow, by 1.4 eV in CuCl and 0.5 in ZnO, probably partly because our basis is incomplete. The DFT code calculates the quasiparticle levels. Our own scripts extrapolate them in plane waves and k-points, interpolate the corrections onto the crystal's denser bands, and for heavy atoms may estimate spin–orbit coupling from its effect in r²SCAN.", "caveats": ["One step of GW depends on its start. From PBE it usually leaves gaps too narrow, most with shallow filled d levels, or where it more than doubles PBE's gap."]}, "notes": ["G₀W₀ from PBE, by the DFT code, on the structure that r²SCAN+rVV10 relaxed in the DFT code, with the screening's full dependence on frequency and without spin–orbit coupling or phonons."], "caution": "Some of these results are doubtful; see the notes after them.", "values": {"band_gap_by_G₀W₀_from_PBE_in_eV": 2.62, "least_direct_gap_by_G₀W₀_from_PBE_in_eV": 2.62, "excess_of_the_least_direct_gap_over_the_band_gap_by_G₀W₀_from_PBE_in_eV": 0}, "structure": {"cell": {"a": 6.258, "b": 11.107, "c": 6.666, "beta": 110.84}, "sites": [["Nb", "4g", 0, 0.129, 0], ["S", "4i", 0.1513, 0, 0.326], ["S", "4i", 0.3448, 0, 0.1413], ["Cl", "8j", 0.2235, 0.2075, 0.769]], "relaxed_in": "r²SCAN+rVV10", "starting_structure": "a measured one from the Crystallography Open Database"}, "notes_on_the_results": {"notes": ["Band gap by G₀W₀: 2.62 eV, direct, at the zone-boundary point k = (0, 1, 0.5). Other k-points, in another valley or along a flat band, lie so near an edge in energy that whether the gap is direct is too close to tell. Taken at face value, the valence band is 0.04 eV lower at a point near k = (0.25, 0.75, 0.3) than at the zone-boundary point k = (0, 1, 0.5). Here k is in the reciprocal axes of the conventional cell.", "In PBE, G₀W₀'s two edge states lie 1.40 eV apart. With bare exact exchange in place of PBE's exchange and correlation they would lie 8.0 eV apart, so screening takes back 5.3 eV. The quasiparticles' weights Z are 0.75 at the top and 0.76 at the bottom.", "Convergence: 27 k-points, with the screening and the empty bands cut off at 100 eV, give an unconverged 2.50 eV. Extrapolating the mesh, from 18 and 27 points, changes that by +0.01 eV. Extrapolating the basis, by runs with harder PAW files and cutoffs of up to 260 eV on a coarser mesh, and by a remainder that is fitted to higher cutoffs in small cells, changes it by +0.11 eV. An edge lies between the mesh's points, where the correction is interpolated. The numerical error is about ±0.07 eV, mostly from the basis.", "Spin–orbit coupling changes r²SCAN's gap by under 0.02 eV."], "on_the_method": {"caveats": ["An edge lies between the mesh's points, where the correction is interpolated. The numerical error is about ±0.07 eV, mostly from the basis."], "uncertainty_of_the_calculation": {"band gap": "0.07 eV"}}}, "run_times": {"this_calculation": ["G₀W₀@PBE quasiparticle energies with their ground state, 5 runs (10 atoms): from 27 s (3 k-points, 531 bands, 100 eV screening cutoff) to 8.1 min (3×3×3 k-mesh, 531 bands, 100 eV screening cutoff) on 4 vCPUs (AMD EPYC), summing to 16 min.", "G₀W₀@PBE quasiparticle energies with their ground state (10 atoms, 3 k-points, 2,100 bands, 260 eV screening cutoff): 2.6 min on 16 vCPUs (Intel Xeon).", "r²SCAN+rVV10 single point with band energies (10 atoms, 45 k-points, bands at 12 k-points): 7 s on 4 vCPUs (AMD EPYC).", "r²SCAN single point, 2 runs (10 atoms): 6 s (45 k-points) and 11 s (180 k-points) on 4 vCPUs (AMD EPYC).", "r²SCAN single point with band energies (10 atoms, 45 k-points, bands at 97 k-points): 5 s on 16 vCPUs (AMD EPYC).", "r²SCAN single point with band energies, 2 runs (10 atoms, 45 k-points): 13 s (bands at 22 k-points) and 15 s (bands at 28 k-points) on 4 vCPUs (AMD EPYC).", "r²SCAN+SOC single point with band energies (10 atoms, 45 k-points, with a search for the band edges over many further k-points): 8 s on 16 vCPUs (AMD EPYC).", "Together these used 1.9 vCPU-hours."]}}